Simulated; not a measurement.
{"formula": "SrLa7Mn8O24", "space_group": "Pm-3m", "property": "magnetocrystalline anisotropy and orbital moments", "method": {"name": "r²SCAN with spin–orbit coupling, by second variation with a local stand-in for r²SCAN's exchange–correlation kernel in the spins' response", "program": "dft", "known_error": "On 20 ferromagnetic metals in our tests, given their measured structures and orders, it had the measured easy direction for 15 and the anisotropy constant within a factor of two for 10, but another order can reverse its sign."}, "notes": ["These values belong to the calculated collinear order, which may well not be the real one, and another order would have others.", "The finest k-mesh has 125 points, with 253 empty bands and a smearing of 0.1 eV.", "By its cubic symmetry the crystal has no anisotropy of second order.", "An element's sites are numbered as they come in the structure.", "The remaining notes are on the crystal's structure and ground state.", "r²SCAN+U can choose the wrong magnetic order, or give one to a crystal that really has none."], "caution": "The crystal's structure or ground state is in some doubt; see the notes after the results.", "structure": {"cell": {"a": 7.792}, "sites": [["Sr", "1a", 0, 0, 0], ["La", "1b", 0.5, 0.5, 0.5], ["La", "3c", 0, 0.5, 0.5], ["La", "3d", 0.5, 0, 0], ["Mn", "8g", 0.2499, 0.2499, 0.2499], ["O", "12i", 0, 0.2552, 0.2552], ["O", "12j", 0.5, 0.2512, 0.2512]], "relaxed_in": "r²SCAN+U (U = 1.7 eV on Mn)", "starting_structure": "a calculated one from the Open Quantum Materials Database"}, "values": {"anisotropy_constant_MJ_per_m3": null}, "ground_state": {"method": "r²SCAN+U", "program": "dft", "energy_above_hull_meV_per_atom": 27, "magnetic_order": "ferromagnetic", "kind_of_order_is_decided_in_this_method": false}, "notes_on_the_results": {"notes": ["None of the figures below is given as a value, since it is an oxide or a halide that comes out as a metal, which is often false and then spoils the anisotropy.", "Spin–orbit coupling is added to the collinear state by second variation. In r²SCAN the spin moments within atomic spheres are Mn 3.26, O1 0.04, O2 0.03 μB. This calculation leaves out the U, so its moments and gap differ from the ground state's. The net spin moment gives μ₀M = 0.76 T.", "Orbital moments within atomic spheres, in second variation, with the spins along a, and positive where parallel to the atom's spin: Mn −0.011 μB.", "The remaining notes are on the crystal's structure and ground state.", "The search of magnetic orders also led to another form, with space group P4/mmm and 11.90 Å³ per atom, which is 9 meV per atom lower, and which the energy above the hull doesn't count.", "The magnetic order is undecided, since the lowest states are too close to rank with confidence.", "The Mn ions lie on a symmetry axis and, by a rough count from the net moment, may have their d level partly filled, and no run started from a Jahn–Teller distortion that alternates from ion to ion. So r²SCAN+U could have missed a gap that needs such a distortion, or an order of the orbitals or charges.", "The crystal comes out as a metal with its U, which suits insulators: a U favours moments, and an order of charges or orbitals that would open a gap can be missed."]}, "run_times": {"this_property": ["r²SCAN single point with force-theorem magnetic anisotropy (40 atoms, 5×5×5 k-mesh, spin-polarised): 55 s on 16 vCPUs (AMD EPYC)."]}}